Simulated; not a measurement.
{"formula": "HfO2", "space_group": "Pbcn", "property": "refractive index and optical absorption", "method": {"name": "r²SCAN by independent particles, moved to HSE06's gap, without excitons, local fields, phonons or spin–orbit coupling", "program": "dft", "known_error": "In our tests on 54 crystals with direct gaps over 1.2 eV, it missed the refractive index measured below the gap by 3% on average, while Abbe numbers were about a quarter too high, and absorption near the edge was often only half the measured."}, "notes": ["Coordinates of k are in the reciprocal axes of the conventional cell.", "The remaining notes are on the crystal's structure and ground state.", "The gap in r²SCAN is typically 20 to 30% too narrow, by our tests."], "structure": {"cell": {"a": 4.831, "b": 5.814, "c": 15.994}, "sites": [["Hf", "4c", 0, 0.0237, 0.25], ["Hf", "8d", 0.0023, 0.3488, 0.0842], ["O", "8d", 0.2055, 0.3708, 0.5301], ["O", "8d", 0.2133, 0.0737, 0.3622], ["O", "8d", 0.2213, 0.3102, 0.1958]], "relaxed_in": "r²SCAN", "starting_structure": "a calculated one from the Materials Project"}, "values": {"refractive_index_at_long_wavelengths": 2.02, "electronic_permittivity": 4.07, "refractive_index_at_589_nm": 2.05, "refractive_index_at_589_nm_by_polarisation": {"along a": 2.02, "along b": 2.04, "along c": 2.09}, "birefringence_at_long_wavelengths": 0.061, "birefringence_at_589_nm": 0.064, "abbe_number": 45, "onset_of_direct_absorption_at_1_per_μm_eV": 6.38, "onset_above_band_gap_eV": 0.46, "onset_of_direct_absorption_at_10_per_μm_eV": 6.73, "direct_absorption_at_589_nm_per_μm": 0, "efficiency_of_an_ideal_solar_cell_0.5_μm_thick_by_direct_absorption_percent": 0.0}, "measured": ["Measured on HfO2 (phase not stated): electronic permittivity 4 (refractive index squared).", "Measured on HfO2 (phase not stated): electronic permittivity 4 (from refractive index squared).", "Measured on HfO2 (phase not stated): refractive index 1.95 (infrared).", "Measured on HfO2 (phase not stated): refractive index 2.08 (at 600 nm, 298 K)."], "ground_state": {"method": "r²SCAN", "program": "dft", "energy_above_hull_meV_per_atom": 42, "magnetic_order": "none"}, "notes_on_the_results": {"notes": ["Every transition is moved up by 1.12 eV, which makes the least direct gap 5.94 eV, as in HSE06. The band gap in HSE06 is 5.91 eV, and without phonons nothing is absorbed between the two.", "The transition across r²SCAN's least direct gap, at a point near k = (0, 0, 0.33), is forbidden or nearly so: its Kane energy 2|p|²/m is under 0.01 eV. The first transition at that point whose mean Kane energy is 1 eV or more lies 0.97 eV higher.", "Direct absorption that is under 1 per μm, but can still matter in a thick piece, begins at the least direct gap of 5.94 eV.", "Some polarisation reaches 1 per μm at 6.34 eV, and at 6.47 eV all of them do, a spread of 0.13 eV. By axis, it is first reached at 6.34 eV along a, 6.36 eV along b and 6.47 eV along c.", "Up to 13 eV, the mean ε₂, smoothed by 0.1 eV, has a peak of 6.7 at 7.4 eV.", "The onsets share the error of HSE06's gap. In our tests on crystals other than halides to which it gave 4 to 6 eV, HSE06 missed 14 measured band gaps by 0.4 eV on average, nearly always too narrow, and 28 edges of absorption by as much, either way.", "The remaining notes are on the crystal's structure and ground state.", "The crystal lies 42 meV per atom above another structure of this formula, a measured one (COD 1528988) in space group P2_1/c."]}, "run_times": {"this_property": ["HSE06 single point with band energies (36 atoms, 12 k-points, bands at 7 k-points): 52 s on 16 vCPUs (Intel Xeon).", "r²SCAN single point with independent-particle optics (36 atoms, 40 k-points, 20-point k-mesh for the optics, 388 bands, k·p interpolation between the k-points): 7.0 min on 4 vCPUs (Intel Xeon).", "r²SCAN single point with independent-particle optics (36 atoms, 40 k-points, 1 k-point for the optics, 125 empty bands): 2.2 min on 4 vCPUs (Intel Xeon).", "Together these used 51 vCPU-minutes."]}}